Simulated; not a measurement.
{"formula": "Cs2B2S3O13", "space_group": "P2_1/c", "property": "refractive index and optical absorption", "method": {"name": "r²SCAN by independent particles, moved to HSE06's gap, without excitons, local fields, phonons or spin–orbit coupling", "program": "dft", "known_error": "In our tests on 54 crystals with direct gaps over 1.2 eV, it missed the refractive index measured below the gap by 3% on average, while Abbe numbers were about a quarter too high, and absorption near the edge was often only half the measured."}, "notes": ["The onsets share the error of HSE06's gap. In our tests on 19 crystals other than halides to which it gave over 6 eV, HSE06 missed the measured gap, mostly an edge of absorption, by 0.65 eV on average, and was usually too narrow.", "The remaining notes are on the crystal's structure and ground state.", "The gap in r²SCAN is typically 20 to 30% too narrow, by our tests."], "values": {"refractive_index_at_long_wavelengths": 1.56, "electronic_permittivity": 2.43, "refractive_index_at_589_nm": 1.57, "refractive_index_at_589_nm_by_polarisation": {"along b": 1.56, "at 25° from a": 1.57, "at 40° from c": 1.58}, "birefringence_at_long_wavelengths": 0.011, "birefringence_at_589_nm": 0.012, "abbe_number": 86, "onset_of_direct_absorption_at_1_per_μm_eV": 8.79, "onset_above_band_gap_eV": 0.85, "onset_of_direct_absorption_at_10_per_μm_eV": 9.62, "direct_absorption_at_589_nm_per_μm": 0, "efficiency_of_an_ideal_solar_cell_0.5_μm_thick_by_direct_absorption_percent": 0.0}, "structure": {"cell": {"a": 14.856, "b": 6.732, "c": 12.498, "beta": 104.34}, "sites": [["Cs", "4e", 0.0082, 0.2263, 0.1377], ["Cs", "4e", 0.3823, 0.1711, 0.2359], ["B", "4e", 0.2518, 0.6368, 0.9806], ["B", "4e", 0.2577, 0.5474, 0.3761], ["S", "4e", 0.1786, 0.2416, 0.4537], ["S", "4e", 0.1927, 0.6842, 0.1664], ["S", "4e", 0.4142, 0.7453, 0.458], ["O", "4e", 0.0912, 0.1889, 0.8859], ["O", "4e", 0.1001, 0.6584, 0.0973], ["O", "4e", 0.1855, 0.0222, 0.4248], ["O", "4e", 0.1923, 0.2314, 0.0705], ["O", "4e", 0.206, 0.5236, 0.2567], ["O", "4e", 0.2171, 0.6792, 0.4365], ["O", "4e", 0.2155, 0.6241, 0.7154], ["O", "4e", 0.2605, 0.164, 0.917], ["O", "4e", 0.2654, 0.6229, 0.1036], ["O", "4e", 0.344, 0.5865, 0.9613], ["O", "4e", 0.3556, 0.5939, 0.3761], ["O", "4e", 0.4457, 0.6571, 0.5654], ["O", "4e", 0.4823, 0.6755, 0.9063]], "relaxed_in": "r²SCAN", "starting_structure": "a calculated one from the Materials Project"}, "ground_state": {"method": "r²SCAN", "program": "dft", "energy_above_hull_meV_per_atom": 0, "magnetic_order": "none"}, "notes_on_the_results": {"notes": ["Every transition is moved up by 1.13 eV, which makes the least direct gap 7.96 eV, as in HSE06. The band gap in HSE06 is 7.94 eV, and without phonons nothing is absorbed between the two.", "The transition across r²SCAN's least direct gap, at Γ, is forbidden or nearly so: its Kane energy 2|p|²/m is under 0.01 eV. The first transition at that point whose mean Kane energy is 1 eV or more lies 1.63 eV higher.", "Direct absorption that is under 1 per μm, but can still matter in a thick piece, begins at the least direct gap of 7.96 eV.", "Some polarisation reaches 1 per μm at 8.74 eV, and at 8.92 eV all of them do, a spread of 0.17 eV. The first polarisation lies at 4° from c and the last along a, 82° apart.", "Up to 15 eV, the mean ε₂, smoothed by 0.1 eV, has a peak of 3.1 at 11.4 eV."]}, "run_times": {"this_property": ["HSE06 single point with band energies (80 atoms, 4 k-points, bands at 7 k-points): 2.3 min on 32 vCPUs (Intel Xeon).", "r²SCAN single point with independent-particle optics (80 atoms, 18 k-points, 527 bands, k·p interpolation between the k-points): 3.4 min on 16 vCPUs (Intel Xeon).", "r²SCAN single point with independent-particle optics (80 atoms, 18 k-points, 1 k-point for the optics, 185 empty bands): 73 s on 16 vCPUs (Intel Xeon).", "Together these used 2.5 vCPU-hours."]}}